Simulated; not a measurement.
{"formula": "Sc5Cl8", "space_group": "C2/m", "property": "Bader charges", "method": {"name": "r²SCAN+rVV10, with Bader's analysis of the density", "program": "our DFT code", "known_error": "In our tests on over 100 crystals, our DFT code's and VASP's mean charges of an element differed by 0.01 e in the median, and by about 0.3 e at most, in perchlorates, where our DFT code's match a calculation with all the electrons."}, "notes": ["A Bader charge is not an oxidation state: in a salt it's usually smaller, and in an alloy it also counts how the atoms share the space.", "Our own script averages the atoms' charges, and gives any maximum of the density on a bond between two like atoms of a non-metal or metalloid to those atoms.", "Electrons between the atoms, as in an electride, count as an atom's unless the density has a maximum there.", "The remaining notes are on the crystal's structure and ground state.", "Without a U, r²SCAN+rVV10 can turn an insulating oxide or halide with moments into a metal.", "r²SCAN+rVV10 can give a metal moments that are too large, or that the real one lacks, and can choose the wrong order."], "caution": "Some of these results are doubtful; see the notes after them.", "values": {"mean_charges_e": {"Sc": null, "Cl": -0.77}, "mean_basin_volumes_Å3": {"Sc": 13.3, "Cl": 28.9}, "electrons_outside_the_atoms_per_formula_unit": null}, "structure": {"cell": {"a": 18.295, "b": 3.551, "c": 13.207, "beta": 134.86}, "sites": [["Sc", "2a", 0, 0, 0], ["Sc", "4i", 0.1239, 0, 0.6312], ["Sc", "4i", 0.4862, 0, 0.6516], ["Cl", "4i", 0.0278, 0, 0.2198], ["Cl", "4i", 0.3029, 0, 0.4239], ["Cl", "4i", 0.3247, 0, 0.1817], ["Cl", "4i", 0.3638, 0, 0.8867]], "relaxed_in": "r²SCAN+rVV10", "starting_structure": "a calculated one from the Materials Project"}, "ground_state": {"method": "r²SCAN+rVV10", "program": "our DFT code", "energy_above_hull_meV_per_atom": 4, "magnetic_order": "antiferromagnetic"}, "notes_on_the_results": {"notes": ["The density has maxima away from the nuclei, whose 0.80 electrons per formula unit belong to no atom.", "Some are so faint that a small change of the density could remove them. Sc has +1.40 e with them and about +1.24 without, so its charge is not settled.", "The basins leave out 2% of the cell, where the density is under 0.001 electrons per bohr³ or belongs to no atom.", "The remaining notes are on the crystal's structure and ground state.", "In its magnetic order, a distortion shifts atoms by up to 0.08 Å, which is averaged out in the structure that is given."]}, "run_times": {"this_property": ["Our DFT code, r²SCAN+rVV10 single point with Bader charges (52 atoms, 96 k-points, spin-polarised): 25 min on 16 vCPUs (AMD EPYC)."]}}